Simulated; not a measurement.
{"material": "PtSn on Ge(111)", "family": "metallic compounds on silicon and germanium", "design": {"semiconductor": "Ge", "face": "(111)", "contact": "PtSn"}, "name": "PtSn on Ge(111)", "semiconductor": "Ge", "semiconductor_face": "(111)", "contact": "PtSn", "contact_structure": "relaxed from COD 1539840", "contact_space_group": "P6_3/mmc", "spin": "none, so any magnetic order is left out", "terminating_element": null, "segregated_element": null, "method": "Periodic cells of alternating semiconductor and contact, each with two interfaces and its own orientation of the contact, which takes the strain. The learned potential PET-MAD chose each cell's endings and arrangement. Our DFT code then relaxed all but the semiconductor's middle in r²SCAN (PAW, 480 eV). A barrier joins r²SCAN's Fermi level to the bulk's HSE06 band edges through the electrostatic potential in that middle, with spin–orbit coupling in the valence edge. It and the interface energy are means of the cell's two interfaces. The interface energy is against the bulk semiconductor and the strained contact, whose strain energy is the learned potential's, at the chemical potentials given, which are in the middle of any range that is left free, and against the pure element for any added atoms. That with no reservoir has each cell at the potentials that favour it least, of those that the two crystals allow. A relaxation has settled once its forces are under 0.12 eV/Å and the next step promises under 0.03 eV, or once they are under 0.35 eV/Å and two steps have gained under 0.03 eV.", "check_against_measurements": {"summary": "This method failed its comparison with measurements on such contacts. Against published barriers of 12 compound contacts on Si and Ge, half of them sputtered nitrides and most with one reading, it was 0.30 eV off (root mean square). The difference between two contacts was 0.36 eV off, which is worse than the 0.26 eV of predicting none, and had the right sign in only 7 of 18 pairs that differ by 0.2 eV or more. Three of the nitrides, including the worst miss, had an amorphous layer at the interface, which the calculation lacks, but it fails without them too. SiGe and interface energies are unchecked. So these values are this method's, and aren't known to be a real contact's.", "properties": {}}, "known_limit": "In the comparison with measurements, six of the seven contacts on Ge whose electron barriers were calculated under 0.35 eV measure 0.49 to 0.60 eV. So a low calculated electron barrier on Ge, or a high one for holes, is probably not a real contact's.", "notes": ["every interface is clean and at 0 K; the search lets the outer 3 to 4 Å of each crystal mix, which for a reactive metal can take up most or all of the contact, as that may be only 11 Å thick", "the search is short and can miss the lowest arrangement, and the barriers have no image lowering or band bending", "the k-mesh is shifted to leave out the zone's centre, so states at a band's very edge aren't sampled; a negative barrier means that the Fermi level lies in the band, and its size is rough", "VASP supplied the band edges' small steps from the k-mesh to the true extrema, and the spin–orbit shift"], "caution": "Some of these results are doubtful; see the notes after them.", "electron_barrier_eV": 0.76, "hole_barrier_eV": -0.11, "hse06_band_gap_eV": 0.65, "interface_energy_J_per_m2": 0.29, "interface_energy_with_no_reservoir_J_per_m2": 0.73, "values_are": "means over the cells", "cells_without_a_result": 0, "barrier_standard_error_eV": 0.1, "barrier_standard_error_is": "from the 0.14 eV by which such a contact's cells usually scatter", "chemical_potentials_against_the_elements_eV": {"Ge": 0.0, "Pt": -0.67, "Sn": -0.67}, "cells": [{"contact_face": "(0001)", "contact_strains_percent": [-3.0, -3.0], "area_angstrom2": 41.8, "formula": "Ge42Pt15Sn12", "electron_barrier_eV": 0.8, "hole_barrier_eV": -0.14, "interface_energy_J_per_m2": 0.12, "k_mesh": [4, 4, 1], "largest_force_eV_per_angstrom": 0.025, "relaxation_settled": true, "thickest_mixed_layer_angstrom": 0.0, "contact_atoms": 27, "contact_atoms_over_3.6_angstrom_from_the_semiconductors": 15, "structure_from_the_learned_potential": {"lattice_angstrom": [[0.0, 6.951, 0.0], [-6.02, -3.476, 0.0], [-2.019, -1.16, 35.67]], "species": ["Pt", "Pt", "Pt", "Sn", "Sn", "Sn", "Pt", "Pt", "Pt", "Ge", "Ge", "Ge", "Ge", "Ge", "Ge", "Ge", "Ge", "Ge", "Ge", "Ge", "Ge", "Ge", "Ge", "Ge", "Ge", "Ge", "Ge", "Ge", "Ge", "Ge", "Ge", "Ge", "Ge", "Ge", "Ge", "Ge", "Ge", "Ge", "Ge", "Ge", "Ge", "Ge", "Ge", "Ge", "Ge", "Ge", "Ge", "Ge", "Ge", "Ge", "Ge", "Pt", "Pt", "Pt", "Sn", "Sn", "Sn", "Pt", "Pt", "Pt", "Sn", "Sn", "Sn", "Pt", "Pt", "Pt", "Sn", "Sn", "Sn"], "cartesian_positions_angstrom": [[-4.008, 2.324, -15.039], [-6.014, -1.152, -15.039], [-2.001, 5.8, -15.039], [-1.999, 1.166, -13.611], [-4.006, 4.642, -13.611], [-6.012, 1.166, -13.611], [-6.016, -1.15, -12.14], [-4.01, 2.326, -12.14], [-2.003, 5.801, -12.14], [-2.003, 3.482, -11.072], [-6.016, 3.482, -11.072], [-4.01, 0.006, -11.072], [-2.002, 3.478, -8.623], [-6.016, 3.476, -8.623], [-4.008, 0.001, -8.623], [-4.01, 4.635, -7.791], [-6.015, 1.159, -7.791], [-2.002, 1.161, -7.791], [-2.007, 1.158, -5.325], [-4.013, -2.317, -5.325], [0.0, 4.634, -5.325], [0.0, 2.317, -4.506], [-2.007, 5.793, -4.506], [-4.013, 2.317, -4.506], [0.0, 2.317, -2.048], [-2.007, -1.158, -2.048], [-4.013, 2.317, -2.048], [-4.013, 0.0, -1.229], [0.0, 6.951, -1.229], [-2.007, 3.476, -1.229], [-4.013, 0.0, 1.229], [0.0, 0.0, 1.229], [-2.007, 3.476, 1.229], [-2.007, 1.158, 2.048], [-4.013, 4.634, 2.048], [0.0, 4.634, 2.048], [-2.007, 1.158, 4.506], [-4.013, -2.317, 4.506], [0.0, 4.634, 4.506], [0.0, 2.317, 5.325], [-2.007, 5.793, 5.325], [-4.013, 2.317, 5.325], [-2.01, 5.793, 7.791], [-4.016, 2.316, 7.791], [-6.024, -1.16, 7.791], [-4.018, -0.002, 8.622], [-2.01, 3.475, 8.622], [-6.023, 3.474, 8.622], [-2.014, 3.484, 11.074], [-4.021, 0.008, 11.074], [-6.027, -3.467, 11.074], [-2.015, 1.166, 12.147], [-4.022, -2.309, 12.147], [-6.028, 1.166, 12.147], [-6.027, -1.152, 13.62], [-4.02, 2.324, 13.62], [-2.013, -1.152, 13.62], [-4.021, -2.312, 15.041], [-6.028, 1.164, 15.041], [-2.014, 1.164, 15.041], [-6.026, -3.469, 16.436], [-2.013, 3.482, 16.436], [-4.019, 0.007, 16.436], [-2.014, 1.165, 17.837], [-4.02, -2.31, 17.837], [-6.027, 1.165, 17.837], [-2.012, -1.151, 19.242], [-4.019, 2.325, 19.242], [-6.026, -1.151, 19.242]]}, "structure_relaxed_in_r2scan": {"lattice_angstrom": [[0.0, 6.951, 0.0], [-6.02, -3.476, 0.0], [-1.988, -1.169, 35.69]], "species": ["Pt", "Pt", "Pt", "Sn", "Sn", "Sn", "Pt", "Pt", "Pt", "Ge", "Ge", "Ge", "Ge", "Ge", "Ge", "Ge", "Ge", "Ge", "Ge", "Ge", "Ge", "Ge", "Ge", "Ge", "Ge", "Ge", "Ge", "Ge", "Ge", "Ge", "Ge", "Ge", "Ge", "Ge", "Ge", "Ge", "Ge", "Ge", "Ge", "Ge", "Ge", "Ge", "Ge", "Ge", "Ge", "Ge", "Ge", "Ge", "Ge", "Ge", "Ge", "Pt", "Pt", "Pt", "Sn", "Sn", "Sn", "Pt", "Pt", "Pt", "Sn", "Sn", "Sn", "Pt", "Pt", "Pt", "Sn", "Sn", "Sn"], "cartesian_positions_angstrom": [[-4.022, 2.324, -15.038], [-6.029, -1.152, -15.038], [-2.015, 5.799, -15.038], [-2.019, 1.166, -13.61], [-4.026, 4.642, -13.61], [-6.032, 1.166, -13.61], [-6.028, -1.155, -12.121], [-4.021, 2.32, -12.121], [-2.014, 5.796, -12.121], [-1.986, 3.463, -11.048], [-5.999, 3.464, -11.048], [-3.992, -0.012, -11.048], [-2.025, 3.485, -8.594], [-6.038, 3.486, -8.594], [-4.032, 0.01, -8.594], [-4.023, 4.64, -7.79], [-6.03, 1.164, -7.79], [-2.017, 1.163, -7.79], [-2.007, 1.158, -5.325], [-4.013, -2.317, -5.325], [0.0, 4.634, -5.325], [0.0, 2.317, -4.506], [-2.007, 5.793, -4.506], [-4.013, 2.317, -4.506], [0.0, 2.317, -2.048], [-2.007, -1.158, -2.048], [-4.013, 2.317, -2.048], [-4.013, 0.0, -1.229], [0.0, 6.951, -1.229], [-2.007, 3.476, -1.229], [-4.013, 0.0, 1.229], [0.0, 0.0, 1.229], [-2.007, 3.476, 1.229], [-2.007, 1.158, 2.048], [-4.013, 4.634, 2.048], [0.0, 4.634, 2.048], [-2.007, 1.158, 4.506], [-4.013, -2.317, 4.506], [0.0, 4.634, 4.506], [0.0, 2.317, 5.325], [-2.007, 5.793, 5.325], [-4.013, 2.317, 5.325], [-2.001, 5.789, 7.791], [-4.008, 2.314, 7.791], [-6.014, -1.161, 7.791], [-3.999, -0.007, 8.598], [-1.993, 3.468, 8.598], [-6.007, 3.469, 8.598], [-2.037, 3.495, 11.054], [-4.044, 0.019, 11.054], [-6.051, -3.456, 11.054], [-2.01, 1.162, 12.128], [-4.017, -2.313, 12.127], [-6.024, 1.163, 12.127], [-6.02, -1.157, 13.616], [-4.014, 2.319, 13.616], [-2.007, -1.157, 13.616], [-4.018, -2.314, 15.045], [-6.025, 1.162, 15.045], [-2.012, 1.162, 15.045], [-6.016, -3.477, 16.449], [-2.002, 3.474, 16.449], [-4.009, -0.001, 16.449], [-2.005, 1.159, 17.848], [-4.012, -2.317, 17.848], [-6.018, 1.159, 17.848], [-2.007, -1.157, 19.248], [-4.014, 2.319, 19.248], [-6.02, -1.157, 19.248]]}}, {"contact_face": "(0001)", "contact_strains_percent": [-3.0, -3.0], "area_angstrom2": 97.6, "formula": "Ge98Pt37Sn28", "electron_barrier_eV": 0.72, "hole_barrier_eV": -0.07, "interface_energy_J_per_m2": 0.47, "k_mesh": [4, 4, 1], "largest_force_eV_per_angstrom": 0.046, "relaxation_settled": true, "thickest_mixed_layer_angstrom": 0.5, "contact_atoms": 65, "contact_atoms_over_3.6_angstrom_from_the_semiconductors": 35, "structure_from_the_learned_potential": {"lattice_angstrom": [[-2.007, 10.427, 0.0], [-8.027, -6.951, 0.0], [3.15, -2.616, 35.784]], "species": ["Pt", "Pt", "Pt", "Pt", "Pt", "Pt", "Pt", "Sn", "Sn", "Sn", "Sn", "Sn", "Sn", "Sn", "Pt", "Pt", "Pt", "Pt", "Pt", "Pt", "Ge", "Ge", "Ge", "Ge", "Pt", "Pt", "Ge", "Ge", "Ge", "Ge", "Ge", "Ge", "Ge", "Ge", "Ge", "Ge", "Ge", "Ge", "Ge", "Ge", "Ge", "Ge", "Ge", "Ge", "Ge", "Ge", "Ge", "Ge", "Ge", "Ge", "Ge", "Ge", "Ge", "Ge", "Ge", "Ge", "Ge", "Ge", "Ge", "Ge", "Ge", "Ge", "Ge", "Ge", "Ge", "Ge", "Ge", "Ge", "Ge", "Ge", "Ge", "Ge", "Ge", "Ge", "Ge", "Ge", "Ge", "Ge", "Ge", "Ge", "Ge", "Ge", "Ge", "Ge", "Ge", "Ge", "Ge", "Ge", "Ge", "Ge", "Ge", "Ge", "Ge", "Ge", "Ge", "Ge", "Ge", "Ge", "Ge", "Ge", "Ge", "Ge", "Ge", "Ge", "Ge", "Ge", "Ge", "Ge", "Ge", "Ge", "Ge", "Ge", "Ge", "Ge", "Ge", "Ge", "Pt", "Pt", "Ge", "Ge", "Ge", "Ge", "Pt", "Pt", "Pt", "Pt", "Pt", "Pt", "Sn", "Sn", "Sn", "Sn", "Sn", "Sn", "Sn", "Pt", "Pt", "Pt", "Pt", "Pt", "Pt", "Pt", "Sn", "Sn", "Sn", "Sn", "Sn", "Sn", "Sn", "Pt", "Pt", "Pt", "Pt", "Pt", "Pt", "Pt", "Sn", "Sn", "Sn", "Sn", "Sn", "Sn", "Sn"], "cartesian_positions_angstrom": [[-3.28, 2.52, -15.112], [-6.435, 5.05, -15.115], [-2.632, 6.519, -15.104], [-3.854, -1.457, -15.084], [-6.986, 1.055, -15.072], [-0.166, 0.065, -15.061], [-7.548, -2.903, -15.074], [-5.56, 2.937, -13.718], [-1.851, 4.333, -13.708], [-4.887, 6.797, -13.716], [-6.795, -5.101, -13.687], [-9.252, 1.505, -13.668], [-2.369, 0.297, -13.606], [-6.122, -1.087, -13.604], [-3.279, 2.427, -12.259], [-6.45, 5.138, -12.222], [-3.807, -1.631, -12.194], [-2.489, 6.516, -12.187], [-6.81, 1.135, -12.144], [-7.684, -2.808, -12.132], [-4.084, 4.711, -11.41], [-4.533, 0.546, -11.13], [-5.468, -3.288, -11.047], [-8.256, -0.588, -11.039], [-7.161, -5.505, -11.034], [-9.508, 2.056, -11.027], [-3.817, 8.16, -10.881], [-1.277, 2.681, -10.879], [-7.181, 3.22, -10.839], [-7.986, -6.887, -8.911], [-4.018, 4.66, -7.932], [-4.084, 0.094, -8.678], [-4.04, 7.082, -8.641], [-1.938, 3.45, -8.624], [-5.926, -3.448, -8.603], [-8.068, -0.093, -8.604], [-6.097, 3.427, -8.611], [-1.985, 8.16, -7.812], [-2.006, 1.132, -7.829], [-8.041, 4.654, -7.777], [-4.006, -2.214, -7.759], [-6.082, 1.138, -7.763], [-7.983, -2.37, -7.752], [-8.027, -2.317, -5.325], [-2.007, 8.11, -5.325], [-6.02, 1.158, -5.325], [-8.027, 4.634, -5.325], [-2.007, 1.158, -5.325], [-4.013, 4.634, -5.325], [-4.013, -2.317, -5.325], [-6.02, -1.158, -4.506], [-8.027, 2.317, -4.506], [-4.013, 2.317, -4.506], [-6.02, 5.793, -4.506], [-8.027, -4.634, -4.506], [-2.007, 5.793, -4.506], [-2.007, -1.158, -4.506], [-6.02, -1.158, -2.048], [-8.027, 2.317, -2.048], [-4.013, 2.317, -2.048], [-6.02, 5.793, -2.048], [-8.027, -4.634, -2.048], [-2.007, 5.793, -2.048], [-2.007, -1.158, -2.048], [-4.013, 0.0, -1.229], [-6.02, 3.476, -1.229], [-2.007, 3.476, -1.229], [-4.013, 6.951, -1.229], [-6.02, -3.476, -1.229], [-8.027, 0.0, -1.229], [-2.007, 10.427, -1.229], [-4.013, 0.0, 1.229], [-6.02, 3.476, 1.229], [-2.007, 3.476, 1.229], [-4.013, 6.951, 1.229], [-6.02, -3.476, 1.229], [-8.027, 0.0, 1.229], [0.0, 0.0, 1.229], [-2.007, 1.158, 2.048], [-4.013, 4.634, 2.048], [-8.027, -2.317, 2.048], [-2.007, 8.11, 2.048], [-4.013, -2.317, 2.048], [-6.02, 1.158, 2.048], [-8.027, 4.634, 2.048], [-2.007, 1.158, 4.506], [-4.013, 4.634, 4.506], [-8.027, -2.317, 4.506], [-2.007, 8.11, 4.506], [-4.013, -2.317, 4.506], [-6.02, 1.158, 4.506], [-8.027, 4.634, 4.506], [-8.027, -4.634, 5.325], [-2.007, 5.793, 5.325], [-6.02, -1.158, 5.325], [-8.027, 2.317, 5.325], [-2.007, -1.158, 5.325], [-4.013, 2.317, 5.325], [-6.02, 5.793, 5.325], [-3.949, 2.325, 7.752], [-6.041, 5.727, 7.763], [-2.096, 5.85, 7.758], [-8.054, -4.64, 7.774], [-1.987, -1.175, 7.83], [-8.066, 2.356, 7.809], [-6.052, -1.153, 7.929], [-6.024, -3.57, 8.612], [-5.967, 3.387, 8.598], [-1.987, 3.569, 8.602], [-3.962, 0.042, 8.62], [-8.16, 0.039, 8.644], [-4.137, 6.933, 8.68], [-0.038, 0.066, 8.911], [-6.391, -4.611, 10.839], [-2.967, 0.228, 10.875], [-8.978, 0.769, 10.885], [-8.552, 3.218, 11.026], [-0.83, 1.467, 11.039], [-5.633, 2.985, 11.032], [-1.902, 4.03, 11.047], [-4.752, 6.764, 11.135], [-6.125, -1.184, 11.416], [-6.402, 5.094, 12.139], [-3.434, 2.358, 12.131], [-6.888, 1.106, 12.185], [-2.497, 6.303, 12.195], [-7.682, -3.018, 12.226], [-3.738, -1.63, 12.263], [-4.133, 4.572, 13.603], [-3.449, 8.513, 13.613], [-7.935, 3.163, 13.67], [-0.99, 1.985, 13.692], [-8.335, -0.84, 13.724], [-5.324, -3.352, 13.719], [-4.683, 0.55, 13.719], [-2.145, 10.306, 15.063], [-3.273, 2.429, 15.069], [-6.418, 4.9, 15.071], [-2.686, 6.348, 15.085], [-6.971, 0.973, 15.1], [-7.592, -3.056, 15.113], [-3.826, -1.593, 15.121], [-4.968, 6.707, 16.496], [-9.291, 1.243, 16.494], [-2.404, 0.265, 16.482], [-5.56, 2.772, 16.495], [-6.725, -5.228, 16.47], [-1.839, 4.208, 16.504], [-6.132, -1.219, 16.492], [-2.682, 6.362, 17.892], [-6.996, 0.93, 17.882], [-0.12, -0.079, 17.905], [-3.28, 2.393, 17.882], [-6.44, 4.909, 17.885], [-7.554, -3.06, 17.891], [-3.829, -1.546, 17.906], [-4.148, 4.561, 19.278], [-8.421, -0.905, 19.294], [-3.55, 8.505, 19.305], [-4.728, 0.592, 19.321], [-7.848, 3.081, 19.299], [-0.97, 2.086, 19.298], [-5.245, -3.369, 19.294]]}, "structure_relaxed_in_r2scan": {"lattice_angstrom": [[-2.007, 10.427, 0.0], [-8.027, -6.951, 0.0], [3.159, -2.616, 35.786]], "species": ["Pt", "Pt", "Pt", "Pt", "Pt", "Pt", "Pt", "Sn", "Sn", "Sn", "Sn", "Sn", "Sn", "Sn", "Pt", "Pt", "Pt", "Pt", "Pt", "Pt", "Ge", "Ge", "Ge", "Ge", "Pt", "Pt", "Ge", "Ge", "Ge", "Ge", "Ge", "Ge", "Ge", "Ge", "Ge", "Ge", "Ge", "Ge", "Ge", "Ge", "Ge", "Ge", "Ge", "Ge", "Ge", "Ge", "Ge", "Ge", "Ge", "Ge", "Ge", "Ge", "Ge", "Ge", "Ge", "Ge", "Ge", "Ge", "Ge", "Ge", "Ge", "Ge", "Ge", "Ge", "Ge", "Ge", "Ge", "Ge", "Ge", "Ge", "Ge", "Ge", "Ge", "Ge", "Ge", "Ge", "Ge", "Ge", "Ge", "Ge", "Ge", "Ge", "Ge", "Ge", "Ge", "Ge", "Ge", "Ge", "Ge", "Ge", "Ge", "Ge", "Ge", "Ge", "Ge", "Ge", "Ge", "Ge", "Ge", "Ge", "Ge", "Ge", "Ge", "Ge", "Ge", "Ge", "Ge", "Ge", "Ge", "Ge", "Ge", "Ge", "Ge", "Ge", "Ge", "Ge", "Pt", "Pt", "Ge", "Ge", "Ge", "Ge", "Pt", "Pt", "Pt", "Pt", "Pt", "Pt", "Sn", "Sn", "Sn", "Sn", "Sn", "Sn", "Sn", "Pt", "Pt", "Pt", "Pt", "Pt", "Pt", "Pt", "Sn", "Sn", "Sn", "Sn", "Sn", "Sn", "Sn", "Pt", "Pt", "Pt", "Pt", "Pt", "Pt", "Pt", "Sn", "Sn", "Sn", "Sn", "Sn", "Sn", "Sn"], "cartesian_positions_angstrom": [[-3.295, 2.517, -15.094], [-6.434, 5.039, -15.102], [-2.638, 6.527, -15.085], [-3.865, -1.423, -15.094], [-7.01, 1.024, -15.076], [-0.163, 0.077, -15.025], [-7.521, -2.911, -15.094], [-5.57, 2.907, -13.699], [-1.831, 4.33, -13.712], [-4.903, 6.811, -13.716], [-6.786, -5.095, -13.672], [-9.261, 1.498, -13.64], [-2.381, 0.294, -13.57], [-6.125, -1.099, -13.558], [-3.271, 2.42, -12.225], [-6.448, 5.131, -12.211], [-3.801, -1.634, -12.183], [-2.471, 6.51, -12.144], [-6.819, 1.129, -12.138], [-7.682, -2.837, -12.119], [-4.077, 4.711, -11.442], [-4.542, 0.531, -11.116], [-5.465, -3.29, -11.037], [-8.223, -0.602, -11.018], [-7.176, -5.528, -11.027], [-9.499, 2.045, -10.996], [-3.822, 8.131, -10.859], [-1.281, 2.695, -10.844], [-7.166, 3.216, -10.824], [-7.99, -6.884, -8.873], [-4.024, 4.651, -7.933], [-4.086, 0.109, -8.669], [-4.052, 7.084, -8.615], [-1.926, 3.447, -8.589], [-5.914, -3.443, -8.59], [-8.075, -0.106, -8.587], [-6.113, 3.42, -8.594], [-1.988, 8.141, -7.818], [-2.01, 1.128, -7.819], [-8.04, 4.662, -7.774], [-4.009, -2.204, -7.751], [-6.086, 1.131, -7.76], [-7.966, -2.375, -7.744], [-8.027, -2.317, -5.325], [-2.007, 8.11, -5.325], [-6.02, 1.158, -5.325], [-8.027, 4.634, -5.325], [-2.007, 1.158, -5.325], [-4.013, 4.634, -5.325], [-4.013, -2.317, -5.325], [-6.02, -1.158, -4.506], [-8.027, 2.317, -4.506], [-4.013, 2.317, -4.506], [-6.02, 5.793, -4.506], [-8.027, -4.634, -4.506], [-2.007, 5.793, -4.506], [-2.007, -1.158, -4.506], [-6.02, -1.158, -2.048], [-8.027, 2.317, -2.048], [-4.013, 2.317, -2.048], [-6.02, 5.793, -2.048], [-8.027, -4.634, -2.048], [-2.007, 5.793, -2.048], [-2.007, -1.158, -2.048], [-4.013, 0.0, -1.229], [-6.02, 3.476, -1.229], [-2.007, 3.476, -1.229], [-4.013, 6.951, -1.229], [-6.02, -3.476, -1.229], [-8.027, 0.0, -1.229], [-2.007, 10.427, -1.229], [-4.013, 0.0, 1.229], [-6.02, 3.476, 1.229], [-2.007, 3.476, 1.229], [-4.013, 6.951, 1.229], [-6.02, -3.476, 1.229], [-8.027, 0.0, 1.229], [0.0, 0.0, 1.229], [-2.007, 1.158, 2.048], [-4.013, 4.634, 2.048], [-8.027, -2.317, 2.048], [-2.007, 8.11, 2.048], [-4.013, -2.317, 2.048], [-6.02, 1.158, 2.048], [-8.027, 4.634, 2.048], [-2.007, 1.158, 4.506], [-4.013, 4.634, 4.506], [-8.027, -2.317, 4.506], [-2.007, 8.11, 4.506], [-4.013, -2.317, 4.506], [-6.02, 1.158, 4.506], [-8.027, 4.634, 4.506], [-8.027, -4.634, 5.325], [-2.007, 5.793, 5.325], [-6.02, -1.158, 5.325], [-8.027, 2.317, 5.325], [-2.007, -1.158, 5.325], [-4.013, 2.317, 5.325], [-6.02, 5.793, 5.325], [-3.942, 2.334, 7.75], [-6.037, 5.715, 7.759], [-2.104, 5.847, 7.747], [-8.061, -4.635, 7.771], [-1.986, -1.18, 7.82], [-8.05, 2.346, 7.813], [-6.047, -1.164, 7.933], [-6.022, -3.59, 8.591], [-5.957, 3.377, 8.593], [-1.979, 3.579, 8.588], [-3.95, 0.048, 8.599], [-8.158, 0.028, 8.611], [-4.139, 6.933, 8.657], [-0.033, 0.06, 8.867], [-6.387, -4.612, 10.814], [-2.974, 0.218, 10.859], [-8.948, 0.738, 10.859], [-8.534, 3.211, 10.984], [-0.814, 1.448, 11.043], [-5.604, 2.992, 11.027], [-1.894, 4.042, 11.036], [-4.722, 6.746, 11.099], [-6.138, -1.181, 11.454], [-6.387, 5.11, 12.126], [-3.387, 2.351, 12.125], [-6.879, 1.111, 12.161], [-2.491, 6.319, 12.191], [-7.663, -3.026, 12.209], [-3.742, -1.663, 12.221], [-4.129, 4.572, 13.555], [-3.468, 8.505, 13.602], [-7.928, 3.174, 13.615], [-0.98, 1.992, 13.681], [-8.355, -0.835, 13.723], [-5.314, -3.377, 13.727], [-4.665, 0.571, 13.691], [-2.127, 10.301, 15.024], [-3.258, 2.454, 15.083], [-6.419, 4.854, 15.084], [-2.718, 6.348, 15.097], [-6.961, 0.992, 15.086], [-7.591, -3.046, 15.106], [-3.846, -1.576, 15.1], [-4.984, 6.712, 16.473], [-9.296, 1.24, 16.482], [-2.396, 0.254, 16.461], [-5.541, 2.747, 16.515], [-6.719, -5.224, 16.468], [-1.833, 4.218, 16.507], [-6.136, -1.21, 16.497], [-2.685, 6.368, 17.898], [-7.014, 0.93, 17.898], [-0.112, -0.07, 17.89], [-3.249, 2.383, 17.891], [-6.423, 4.904, 17.882], [-7.562, -3.049, 17.892], [-3.839, -1.556, 17.902], [-4.121, 4.555, 19.286], [-8.421, -0.896, 19.318], [-3.554, 8.529, 19.298], [-4.729, 0.586, 19.324], [-7.851, 3.09, 19.311], [-0.953, 2.082, 19.312], [-5.256, -3.384, 19.289]]}}], "notes_on_the_results": {"notes": ["at hole barriers under 0.02 eV the Fermi level is inside r²SCAN's own valence band, whose holes may hold the barrier up", "the search could add or remove atoms at the chemical potentials given, as if from a reservoir, and the interface energy includes what that gained; had the two crystals been their only source, with pure elements left over, the same cells would give 0.73 J/m², or less if those elements reacted in turn"]}, "run_times": ["structure search with the learned potential PET-MAD, 2 runs (69 to 163 atoms): 477 to 982 s each on 16 vCPUs (AMD EPYC).", "r²SCAN relaxation in our DFT code, 2 runs (69 to 163 atoms): 50 to 257 s each on 16 vCPUs (AMD EPYC).", "r²SCAN single point in our DFT code (69 atoms): 117 s on 16 vCPUs (AMD EPYC).", "r²SCAN single point in our DFT code (163 atoms): 366 s on 60 vCPUs (AMD EPYC)."]}